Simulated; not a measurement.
{"material": "amorphous La₄₂Ta₃₁Ge₂₇ oxide", "nominal_atomic_percent": {"Ge": 9.17, "La": 14.26, "O": 66.04, "Ta": 10.53}, "how_its_cells_were_made": "The learned potential PET-MAD-S 1.6 cooled 6 melts of about 98 atoms (starting temperature 3900 to 4400 K) at 86 to 96 K/ps, with its pressure corrected to DFT's, to 45% of their starting temperature, and then to 300 K in a few ps. VASP, in r²SCAN+rVV10 without spin, then relaxed each glass's atoms and volume at 0 K. Springs kept the hot anions from pairing. So fast a quench leaves more disorder than a real glass has, and the composition may really crystallise or unmix.", "cell": "Number 1 of 6. One cell's values scatter about the glass's.", "atoms_in_the_cell": {"Ge": 9, "La": 14, "O": 64, "Ta": 10}, "structure": {"method": "A learned potential's quench, last relaxed in r²SCAN+rVV10 by our DFT code.", "cubic_cell_side_angstrom": 11.12, "positions_angstrom": {"Ge": [[3.24, 9.85, 9.5], [10.2, 1.51, 7.31], [5.68, 6.57, 1.81], [3.84, 2.55, 7.35], [8.53, 8.83, 9.84], [8.65, 10.37, 7.02], [2.66, 7.11, 3.04], [10.8, 3.24, 4.82], [1.9, 1.38, 4.95]], "La": [[0.42, 8.89, 8.06], [5.23, 5.89, 5.47], [10.84, 9.95, 4.61], [3.46, 3.94, 1.6], [8.46, 1.04, 10.63], [7.3, 3.14, 7.04], [0.72, 4.47, 7.64], [1.48, 1.59, 10.16], [3.39, 10.88, 2.5], [7.57, 4.16, 3.01], [0.57, 9.37, 0.78], [9.13, 6.47, 5.96], [6.68, 10.49, 4.22], [11.07, 5.19, 1.49]], "O": [[5.26, 2.09, 8.26], [9.93, 9.68, 2.35], [1.85, 5.56, 2.87], [2.02, 10.74, 4.87], [10.24, 3.49, 3.15], [8.96, 4.8, 7.92], [6.79, 2.82, 10.24], [4.45, 3.69, 10.42], [3.37, 7.32, 4.65], [8.71, 10.92, 5.33], [10.72, 4.87, 10.14], [9.22, 10.12, 8.89], [0.16, 1.44, 4.05], [8.53, 1.02, 7.78], [1.2, 2.78, 5.8], [8.82, 5.94, 2.34], [6.36, 1.77, 5.35], [1.09, 0.18, 2.07], [5.91, 4.94, 1.12], [2.03, 8.67, 2.61], [9.52, 8.84, 6.66], [7.93, 5.44, 10.46], [2.89, 2.06, 3.62], [7.5, 4.67, 5.23], [4.9, 6.29, 10.03], [3.52, 1.41, 6.0], [4.51, 3.71, 6.18], [10.87, 4.89, 5.47], [6.88, 7.23, 6.5], [3.68, 0.53, 9.41], [9.63, 2.57, 6.01], [7.78, 9.74, 11.1], [5.03, 3.89, 3.56], [0.87, 2.85, 1.18], [6.3, 7.74, 0.68], [2.48, 2.87, 8.33], [3.92, 6.72, 1.81], [2.17, 5.29, 11.12], [4.44, 9.89, 4.79], [9.89, 7.8, 10.13], [10.65, 0.71, 0.18], [11.02, 0.04, 6.91], [6.06, 0.39, 10.94], [1.47, 10.38, 9.82], [10.83, 2.37, 8.67], [2.41, 8.08, 9.8], [2.88, 9.76, 7.65], [5.57, 9.89, 2.07], [10.22, 7.63, 4.18], [4.43, 7.9, 6.91], [2.6, 5.72, 8.17], [7.46, 7.75, 8.97], [3.76, 9.78, 0.22], [5.28, 1.12, 3.14], [6.17, 4.85, 8.26], [7.69, 8.56, 3.42], [10.68, 6.63, 7.93], [6.85, 9.98, 7.1], [10.77, 7.39, 1.4], [6.22, 6.32, 3.42], [8.93, 1.83, 1.69], [5.08, 9.18, 9.34], [1.29, 8.52, 5.91], [3.64, 1.72, 0.61]], "Ta": [[4.78, 2.3, 4.51], [3.12, 9.05, 5.87], [9.46, 5.89, 9.36], [4.92, 1.76, 10.25], [9.23, 7.85, 2.65], [10.85, 1.61, 1.99], [3.05, 6.31, 9.84], [5.72, 9.54, 0.31], [6.17, 4.73, 10.09], [6.08, 8.4, 7.73]]}}, "density": {"method": "The volume that VASP's r²SCAN+rVV10 gave after the learned potential's quench.", "known_error": "It was 4% from the measured density (root mean square) in 45 oxide glasses and dense films.", "g_per_cm3": 6.56}, "thermal_conductivity": {"method": "Calculated by the harmonic theory of Allen and Feldman, in r²SCAN+rVV10 without spin, by our plane-wave PAW DFT code. That relaxed the cell's atoms again at its volume, to 0.003 eV/Å, and found its force constants by perturbation theory, at 500 eV and Γ. They were interpolated to 4×4×4 wavevectors, with the long-ranged forces of the Born charges. A mode's diffusivity sums its couplings to the others by the heat flux, and we gave that sum's delta function a Gaussian's standard deviation of 1 meV, which is four spacings of the lower half of the modes. The modes have Bose–Einstein statistics, and the structure is frozen at every temperature. Anharmonicity, the long free paths of sound waves, any electrons' heat and a film's interfaces are left out.", "known_error": "It usually reads low, and it failed its check on films. For about 55 bulk oxide glasses at room temperature, it gave a median 0.8 of the measured value, and 0.65 to 1.1 for eight in ten. About a quarter of those were measured as diffusivities, which we multiplied by our own heat capacities. For 19 oxide and nitride films the median was 0.8 too, but that range was 0.5 to 1.6, and it predicted the changes between one laboratory's films no better than assuming none. In–Zn and In–Ga–Zn oxides read 0.45 to 0.75, and no oxide of Hf or Zr could be checked. Other temperatures are nearly unchecked, and the cold values can be much lower still, as Si₃N₄'s was at 100 K.", "at_300_k_w_per_m_k": 0.637, "along_x_y_and_z_at_300_k_w_per_m_k": [0.624, 0.662, 0.624], "by_temperature_w_per_m_k": {"100 K": 0.353, "150 K": 0.463, "200 K": 0.541, "250 K": 0.597, "300 K": 0.637, "400 K": 0.687, "500 K": 0.716, "600 K": 0.733}}, "dielectric_response": {"method": "Perturbation theory in r²SCAN+rVV10 by our DFT code, on a shifted 2×2×2 mesh, with the ions' part from the harmonic modes at Γ. One soft mode can dominate that part in a cell.", "known_error": "These weren't themselves checked against measurements. In 356 oxide cells both constants were a median 2% above those of a method in VASP, whose static constant erred by about 25% against measured oxides. That one was 1.6 to 1.8 times too high for five of nine films with much La or Zr, and only 0.4 to 0.6 of the four highest measured constants, those of Nb₂O₅, SrTa₂O₆, LaLuO₃ and a bismuth borate.", "electronic_dielectric_constant": 3.96, "static_dielectric_constant": 16.0, "mean_born_charges_e": {"Ge": 3.62, "La": 4.23, "O": -2.27, "Ta": 5.34}}, "run_times": ["r²SCAN+rVV10 relaxation, perturbation theory with a field and Allen–Feldman sums in our DFT code (97 atoms): 603 s on 16 vCPUs (AMD EPYC)."]}